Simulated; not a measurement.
{"subject": "Segregation of C as an interstitial to the coincidence interface of RuAl(110) with O-terminated α-quartz SiO2(0001)", "series": ["Guests as interstitials at the coincidence interface of RuAl(110) with O-terminated α-quartz SiO2(0001), in which the guest changes", "C as an interstitial at the interfaces of RuAl (CsCl type), in which the other material or the faces that meet changes"], "method": "Plane-wave PAW r²SCAN, at a cutoff of 540 eV, with no spin–orbit coupling, zero-point energy or entropy. The periodic cell has 234 sites and one guest for every 1.26 nm² of the interface, 8.4 Å from its images. Its size is fixed, and its second interface, whose atoms are held, is 13.8 Å away across the RuAl. The learned potential PET-MAD proposed forms at the interface from 66 starts. r²SCAN relaxed 8 of those forms, mostly the likeliest to be lowest. The perfect crystal, in a cell of 128 sites, was searched likewise. One of the forms at the interface came instead from our search for this guest's hops. The potential also started the guest on the host's sites, with that atom pushed into a hole or onto the face, and in further holes. Forms that DFT found lower from those are included. Throughout, the perfect crystal included, the guest is an added atom. It may prefer another sort of site, which isn't compared here. A guest beside a vacancy wasn't tried, and a large one may lie lower there. Nor was it tried on the sites of the SiO2 or inside that, where it may lie lower. Relaxations ran to 0.015 eV/Å, looser than the program's default, on 3 k-points with a Gaussian smearing of 0.25 eV. Each energy is a single point on 19 k-points, at a smearing of 0.15 eV, with a search for lower electronic states, extrapolated to no smearing. In those the program solves a few k-points and interpolates to the rest, which isn't its default, and the search's trials take a coarser mesh. The other cells' meshes are about as dense. The other methods are such single points on r²SCAN's lowest structures, scaled to their own volume of RuAl: PBEsol (510 eV, lengths × 0.9975) and RPBE (510 eV, lengths × 1.0131). Neighbours are an element's atoms up to 1.25 times as far as its nearest. A segregation energy is a form's energy less that of the guest's lowest form in the perfect crystal, so a negative one means that the interface binds it. Whether the guest would dissolve or precipitate isn't tested.", "known_errors": "In our tests on 6 cases at interfaces, twice the area moved the lowest segregation energy by 0.04 eV on average (8% of the mean size, and at most 0.11 eV), and the change in the work of separation by 0.07 eV on average (8% of the mean size, and at most 0.18 eV). Harder searches on other potentials found a form over 0.05 eV lower, in the bulk or at the interface, in none of 20 random cases, and on the faces in 4 of 20. None of those tests had a compound wire or SiO2. An added guest in a conducting compound has many forms. ", "lab_check": "Too few measurements could be compared to pass or fail our segregation energies at interfaces. Against the only one, a loosely measured enthalpy at Al's interface with Al₂O₃, r²SCAN bound the guest too weakly, by 57% of the measured size.", "clean_interface": {"method": "r²SCAN", "surface_cells_of_wire_and_partner": [10, 6], "angle_between_their_shortest_lattice_vectors_deg": 0.0, "wire_strain_percent": 0, "partner_principal_strains_percent": [1.1, -1.0], "wire_thickness_A": 13.8, "partner_thickness_A": 10.7, "wire_atoms_in_a_full_layer": 20, "wire_atoms_added_at_the_interface": 12, "wires_outer_layers": [{"atoms": 12, "spacing_from_the_partners_first_layer_A": 1.12}], "pairs_across_the_interface": {"Al-O": {"shortest_A": 1.73, "within_2.24_A": {"pairs_per_nm2": 15.1, "mean_A": 1.89}}, "Al-Si": {"shortest_A": 2.64, "within_2.78_A": {"pairs_per_nm2": 0.8, "mean_A": 2.64}}, "Ru-O": {"shortest_A": 2.17, "within_2.54_A": {"pairs_per_nm2": 1.6, "mean_A": 2.18}}, "Ru-Si": {"shortest_A": 3.04, "within_3.08_A": {"pairs_per_nm2": 0.8, "mean_A": 3.04}}}, "work_of_separation_J_m2": 6.27, "parted_face": "The faces keep the interface's own arrangement or number of atoms, so they aren't both perfect.", "work_of_adhesion_against_a_perfect_face_J_m2": 5.44, "work_of_parting_one_layer_within_the_wire_J_m2": 3.55, "bonds_that_the_partners_bare_face_formed_A": {"O-O": [1.61, 1.61, 1.61, 1.61, 1.61, 1.62]}, "partner": "Every layer of it has distorted, by 0.17 to 1.03 Å.", "doubts": ["Some of these results are doubtful; see the notes after them."], "found_by": "learned potentials' searches over translations and the number of the wire's formula units, with the lowest forms relaxed in r²SCAN. The orientation and termination were chosen, and the interface was kept sharp.", "antisites": "The clean interface already has Ru on sites of the crystal's Al (2.4 to 2.6 Å from the plane). Sites here are named by their atoms in the clean cell. So a guest or vacancy in such an atom's place is really on the other sublattice, and its binding includes that antisite's removal, while the other element in its place restores the crystal's order.", "notes_on_the_results": {"doubts": ["It has an electronic state 0.10 eV a cell below the one in which it was relaxed."]}}, "doubts": ["Some of these results are doubtful; see the notes after them."], "in_the_perfect_crystal": [{"form": "interstitial", "r²SCAN": {"nearest_site_of_the_clean_cell_A": 1.49, "guest_to_neighbours_A": {"Al": [1.93, 1.93], "Ru": [2.02, 2.02, 2.02, 2.02]}, "guest_Voronoi_volume_A3": 7.9, "largest_move_of_the_host_A": 0.44, "guest_Bader_charge_e": -1.61}}, {"form": "interstitial", "r²SCAN": {"nearest_site_of_the_clean_cell_A": 1.49, "guest_to_neighbours_A": {"Ru": [1.78, 1.78], "Al": [2.2, 2.2, 2.2, 2.2]}, "guest_Voronoi_volume_A3": 8.6, "largest_move_of_the_host_A": 0.29, "guest_Bader_charge_e": -1.57, "above_the_lowest_eV": 1.33}}], "at_the_interface": [{"form": "interstitial, 1.4 Å from the plane", "such_places_per_nm2": 0.79, "r²SCAN": {"nearest_site_of_the_clean_cell_A": 1.18, "guest_to_neighbours_A": {"Ru": [1.88, 2.01, 2.02], "Al": [2.03, 2.06]}, "guest_Voronoi_volume_A3": 11.4, "largest_move_of_the_host_A": 1.9, "guest_Bader_charge_e": -1.4, "segregation_energy_eV": -0.79}}, {"form": "interstitial, with an atom of Al pushed out of its site, 1.4 Å from the plane", "such_places_per_nm2": 0.79, "r²SCAN": {"site_without_the_guest": {"neighbours": "2 O at a mean 1.94 Å and 2 Ru at a mean 2.50 Å", "Voronoi_volume_A3": 15.4}, "guest_to_the_pushed_atom_A": 2.05, "guest_off_that_site_A": 1.61, "guest_to_neighbours_A": {"Ru": [1.93, 1.93], "Al": [2.05, 2.16]}, "guest_Voronoi_volume_A3": 14.1, "largest_move_of_the_host_but_for_the_pushed_atom_A": 0.75, "guest_Bader_charge_e": -1.44, "segregation_energy_eV": -0.74}}, {"form": "interstitial, 1.5 Å from the plane", "such_places_per_nm2": 0.79, "r²SCAN": {"nearest_site_of_the_clean_cell_A": 1.19, "guest_to_neighbours_A": {"Al": [1.88], "Ru": [1.93, 1.96, 1.99]}, "guest_Voronoi_volume_A3": 11.8, "largest_move_of_the_host_A": 0.73, "guest_Bader_charge_e": -1.19, "segregation_energy_eV": -0.65}}, {"form": "interstitial, 1.3 Å from the plane", "such_places_per_nm2": 0.79, "r²SCAN": {"nearest_site_of_the_clean_cell_A": 1.15, "guest_to_neighbours_A": {"Ru": [1.92, 2.01, 2.11], "Al": [2.02, 2.08]}, "guest_Voronoi_volume_A3": 11.7, "largest_move_of_the_host_A": 0.98, "guest_Bader_charge_e": -1.41, "segregation_energy_eV": -0.5}}, {"form": "interstitial, 2.9 Å from the plane", "such_places_per_nm2": 0.79, "r²SCAN": {"nearest_site_of_the_clean_cell_A": 1.28, "guest_to_neighbours_A": {"Ru": [1.87, 1.91, 2.04, 2.06], "Al": [2.09]}, "guest_Voronoi_volume_A3": 10.0, "largest_move_of_the_host_A": 0.77, "guest_Bader_charge_e": -1.01, "segregation_energy_eV": -0.42}}, {"form": "interstitial, 2.5 Å from the plane", "such_places_per_nm2": 0.79, "r²SCAN": {"nearest_site_of_the_clean_cell_A": 1.44, "guest_to_neighbours_A": {"Ru": [1.88, 2.0, 2.01, 2.08], "Al": [1.92]}, "guest_Voronoi_volume_A3": 10.6, "largest_move_of_the_host_A": 0.52, "guest_Bader_charge_e": -1.22, "segregation_energy_eV": -0.4}}], "lowest_form": {"segregation_energy_eV": {"r²SCAN": -0.79, "PBEsol": -0.56, "RPBE": -0.62}, "agreement": "The methods agree on the sign. In r²SCAN, PBEsol and RPBE the interface binds the guest. They span 0.23 eV, or 29% of the largest."}, "cohesion": {"method": "The cell is parted between its two materials by 13 Å of vacuum, with a dipole correction, and relaxed. The change in the work of separation is the guest's energy on the faces less that in its lowest form at the interface (Rice and Wang's measure), so a positive one strengthens it and a negative one embrittles it. This is ideal brittle parting, with no plasticity, and it matters only as far as the guest gathers there. r²SCAN relaxed 6 of the potential's forms on the faces. The two materials stay joined at the cell's second interface.", "lab_check": "This sort missed its lab check, of the sign of a guest's effect on adhesion. With the guest in the lowest form that counted on either face, r²SCAN (in some cases r²SCAN+rVV10) had the right sign in 12 of 13 cases where it lowers a measured adhesion, and in 6 of 11 where it raises one (3 of 11 before we found values on oxides' faces unsound, and stopped counting them). With the guest kept on the wire's face those were 9 of 13 and 9 of 11. Most of the measurements are loose, and a bare face can be far more reactive than a real one.", "doubts": ["The bare oxygen-rich face is far more reactive than a real one, and the lowest way of pairing its oxygens wasn't searched for.", "Some of these results are doubtful; see the notes after them."], "with_the_guest_on_the_face_of_the_wire": {"form": "added, 2.3 Å beneath the outermost plane of the face of RuAl", "r²SCAN": {"guest_to_neighbours_A": {"Ru": [1.86, 1.92, 2.06, 2.06], "Al": [2.11]}, "guest_Voronoi_volume_A3": 10.3, "largest_move_of_the_host_A": 0.73, "guest_Bader_charge_e": -0.99, "change_in_work_function_eV": 0.02, "segregation_energy_eV": -0.97}, "change_in_work_of_separation_eV_per_guest": {"r²SCAN": -0.17, "PBEsol": -0.35, "RPBE": -0.31}, "at_this_coverage": {"r²SCAN": {"J_m2": -0.02, "percent_of_the_clean_work": -0.3}}, "agreement": "The methods agree on the sign. In r²SCAN, PBEsol and RPBE it lowers the work of this parting, which may not be the easiest. They span 0.18 eV, or 51% of the largest."}, "with_the_guest_on_the_face_of_the_other_material": "No value is given. That parting may be the easier one.", "notes_on_the_results": {"doubts": ["In r²SCAN and RPBE, on the faces, the cell without the guest is magnetic, which may be an artefact.", "The clean RuAl parts more easily within itself, so this isn't where the joint would break, and its own atoms may also gain by staying on the other face.", "So its faces are metastable, and the value of a guest that disturbs them is unsure by up to about 1.3 eV."]}}, "structure": {"about": "The lowest form at the interface, relaxed in r²SCAN, in Å, from the guest outwards. The interface is normal to z.", "cell": [[0.0, 8.436, 0.0], [-14.914, 0.0, 0.0], [-0.48, -0.466, 24.499]], "atoms": "C 0.00 0.00 0.00; Ru -1.29 1.18 0.68; Ru -1.41 -0.65 -1.28; Ru 1.51 -0.69 -1.15; Al 1.20 -1.07 1.24; Al 0.23 1.58 -1.30; O 1.40 -0.02 2.58; Ru -0.05 -2.76 -1.22; Al -3.02 -0.64 0.73; O 0.50 -2.55 1.90; Al 0.09 -0.64 -3.38; Al 3.02 1.49 -1.32; Ru -3.20 1.43 -1.11; Ru -1.52 1.43 -3.20; Ru -1.46 3.43 -1.11; Ru -2.60 -2.78 -0.98; Ru 1.56 1.46 -3.32; Si 2.13 1.28 3.13; O -2.60 2.12 2.18; Ru 1.60 3.63 -1.06; O 3.16 1.91 2.00; Al 0.09 4.15 0.78; Al 3.10 -2.77 -1.11; Si -0.54 -3.04 3.06; O -1.65 -2.00 3.56; O 1.08 2.44 3.56; Ru -1.42 -2.79 -3.27; Al -2.95 -0.69 -3.36; Ru 1.56 -2.78 -3.23; Al 3.05 -0.65 -3.32; Ru 4.44 -0.56 -1.00; Al -2.66 3.60 1.15; O -4.15 -0.01 2.08; Ru -4.47 -0.78 -1.21; Al 4.47 1.23 0.89; Si -3.45 1.09 3.08; Al 3.00 3.55 1.01; O -2.43 0.40 4.14; Al 0.07 3.54 -3.28; O -1.17 -4.24 2.17; Si -1.85 -0.95 4.80; O 3.73 -1.52 3.57; Ru -4.38 -3.08 0.64; O 2.97 0.84 4.44; O 3.23 -3.75 2.32; O -0.42 -0.74 5.50; Al 0.03 1.44 -5.41; Ru -1.43 -0.70 -5.38; O 0.29 -3.59 4.32; Al -2.94 3.53 -3.26; Ru 1.56 -0.67 -5.42; Al 3.08 3.55 -3.23; Ru -4.46 1.41 -3.28; Ru -4.46 3.57 -0.99; Ru 4.57 1.45 -3.29; Ru 4.66 3.43 -0.81; Al -5.75 -0.60 1.00; Si 0.75 3.38 4.85; Si 3.35 -0.67 4.90; Si 4.37 -2.89 3.00; Ru -5.77 1.40 -1.13; Ru -4.34 -2.82 -3.15; Al 0.11 -2.79 -5.39; Al 5.96 -1.02 0.88; O 5.75 0.43 2.04; Ru 4.48 -2.78 -3.28; O 2.14 -1.35 5.75; Al -2.89 1.43 -5.42; O -4.55 1.91 3.92; O -5.64 -2.07 2.10; Al 3.06 1.44 -5.40; O -0.48 2.79 5.72; Al 6.13 1.39 -1.26; O 5.60 -2.55 1.91; Ru -1.43 3.56 -5.36; Ru 1.56 3.55 -5.38; Al 5.95 -2.73 -1.34; Si 0.74 -1.19 6.54; O -2.90 -1.52 5.89; Al -2.96 -2.79 -5.42; Al -6.07 -2.80 -1.22; Al 3.03 -2.78 -5.43; Al 6.00 -0.67 -3.22; Al -5.95 -0.73 -3.31; Al -6.25 2.96 0.97; Ru -4.43 -0.67 -5.38; O 2.08 3.55 5.72; O -3.01 3.53 5.34; Ru 4.54 -0.67 -5.39; O -6.74 1.57 2.04; Si -4.52 3.24 4.84; Si -1.89 3.11 6.45; O 6.04 2.41 3.60; O 4.69 -0.55 5.77; Ru -7.38 -0.71 -1.01; Al 0.04 -0.65 -7.52; O 5.07 -3.67 4.23; Al 6.30 -4.07 0.94; O -5.12 -3.98 3.95; Si 6.90 1.19 2.96; O -5.36 -0.83 5.35; Al -5.90 3.57 -3.27; Si -6.25 -3.19 3.09; Al 6.00 3.55 -3.27; O 0.84 -0.05 7.68; O 0.36 -2.58 7.28; Ru -4.41 3.50 -5.36; Ru -1.45 1.44 -7.51; Ru 1.56 1.43 -7.50; O -2.30 1.76 7.24; Ru 4.52 3.55 -5.39; Si -4.34 -1.19 6.56; O 4.63 2.77 5.86; O 2.84 1.56 7.30; Si 3.25 2.98 6.67; Al -2.91 -0.69 -7.51; Ru -1.39 -2.80 -7.48; Ru 1.53 -2.77 -7.52; Ru -7.34 1.43 -3.27; Al 3.07 -0.68 -7.54; Al -5.94 1.42 -5.44; Si 5.68 3.41 4.82; Al 6.02 1.44 -5.41; Ru -7.41 3.53 -1.15; Al 0.09 3.53 -7.52; Al -5.88 -2.79 -5.36; Al 6.00 -2.79 -5.38; O -7.48 0.23 4.13; Si -6.92 -1.02 4.97; O -7.14 -4.24 2.17; O -7.18 -2.37 4.12; Ru 7.50 -2.79 -3.30; Si 1.80 1.01 8.40; O -4.25 0.05 7.59; O -5.44 2.95 6.14; O -1.75 -4.10 7.50; Al -2.94 3.55 -7.51; Ru -4.39 1.43 -7.52; Al 3.01 3.55 -7.50; Ru 4.52 1.44 -7.50; Si -0.75 -3.14 8.34; Si 5.68 -1.10 6.89; Si -3.29 1.12 8.35; Ru -4.42 -2.79 -7.48; O -4.86 -2.49 7.36; Ru 4.53 -2.79 -7.50; Ru 7.49 -0.68 -5.39; O 0.93 2.22 9.00; O -1.53 -1.90 9.00; O 5.25 -2.58 7.34; O 3.46 4.02 7.88; Al -5.92 -0.67 -7.51; Al 6.01 -0.67 -7.50; Al 0.04 1.44 -9.56; O 7.19 -1.17 6.35; O 7.05 3.72 5.60; Ru 1.52 -0.66 -9.63; Ru -1.42 -0.66 -9.67; O 3.30 -2.04 9.01; O -2.49 0.40 9.55; Ru 7.51 3.54 -5.37; O 5.67 -0.07 8.14; O 2.61 0.36 9.62; Si 4.29 -3.18 8.48; Al 0.06 -2.78 -9.65; Al -5.88 3.54 -7.48; O -4.17 2.31 8.99; Si -6.90 3.18 6.77; Al 3.07 1.43 -9.61; Al -2.92 1.43 -9.66; Al 6.02 3.54 -7.50; Al -2.81 -2.75 -9.50; O -0.10 -3.97 9.55; Ru -1.44 3.54 -9.63; Al 2.98 -2.76 -9.56; Ru 1.58 3.53 -9.71; Si -1.91 -0.94 10.25; Ru -4.40 -0.70 -9.64; O -7.48 1.79 7.35; Ru 7.52 1.44 -7.51; Si 0.62 3.20 10.24; Ru 4.58 -0.71 -9.70; Si 3.14 -1.02 10.25; Si -5.81 -3.06 8.55; Si 6.61 1.16 8.59; Ru 7.51 -2.79 -7.44; O 5.66 2.28 9.25; Ru 4.48 3.57 -9.62; O -6.83 -4.16 7.95; Al -5.83 1.44 -9.55; O -0.71 -0.51 11.26; Ru -4.43 3.63 -9.76; Al 5.96 1.48 -9.54; O -6.69 -1.86 9.19; O -4.95 -3.75 9.72; Al -6.00 -2.73 -9.49; O 5.22 -3.64 9.73; O 2.08 -1.61 11.32; Al 6.08 -2.81 -9.52; O -0.28 2.43 11.38; Si -4.42 3.26 10.28; Al 0.07 -0.93 -11.67; O -2.96 -1.72 11.23; Ru 1.47 1.53 -11.64; O 1.89 3.75 11.09; Ru -1.18 1.39 -11.75; Al 2.97 -0.51 -11.55; O 4.47 -0.66 11.10; Al -2.94 -0.49 -11.68; O -7.26 0.64 9.71; O -3.12 3.55 11.19; Al 0.00 3.84 -11.59; Ru 7.48 -0.61 -9.67; Ru 1.76 -2.79 -11.79; Ru -1.74 -2.77 -11.81; Si 5.54 3.38 10.40; Si -6.80 -0.75 10.34; Al -2.79 3.27 -11.66; O -5.50 -0.61 11.27; Ru -4.42 -2.92 -11.42; Ru 4.61 1.42 -11.70; Ru -4.55 1.46 -11.73; O 4.38 2.98 11.51; Ru 4.56 -2.81 -11.51; Ru 7.58 3.51 -9.61; O -5.52 2.53 11.23; Al 3.14 3.45 -11.93; Al -5.82 -0.80 -11.63; Al 5.95 -0.74 -11.97; Al 6.07 3.51 -11.50; O 7.06 -1.23 11.53; O 6.82 3.44 11.41; Ru 7.48 1.33 -11.51; Al -6.09 3.54 -11.91; Ru 7.51 -2.77 -11.60"}, "notes_on_the_results": {"doubts": ["In r²SCAN, at the interface, the final single point has forces of up to 0.26 eV/Å, so the form may lie somewhat lower.", "In r²SCAN and RPBE, at the interface, the cell without the guest is magnetic, which may be an artefact."]}, "run_times": ["relaxations with the learned potential PET-MAD, which propose the guest's sites, 4 runs (128 to 234 atoms): 138 to 1,458 s each on 16 vCPUs (AMD EPYC, Intel Xeon).", "r²SCAN relaxation, 3 runs (128 to 129 atoms): 159 to 207 s each on 8 vCPUs (AMD EPYC, Intel Xeon).", "r²SCAN single point, with a search for lower electronic states, in the DFT code, 8 runs (128 to 235 atoms): 33 to 319 s each on one H100.", "r²SCAN single point, with a search for lower electronic states, in the DFT code, 2 runs (129 atoms): 331 to 464 s each on 16 vCPUs (AMD EPYC, Intel Xeon).", "PBEsol stresses of the perfect crystal, for its lattice, in the DFT code (2 atoms): 5 s on 16 vCPUs (AMD EPYC).", "PBEsol single point, with a search for lower electronic states, in the DFT code (129 atoms): 142 s on 16 vCPUs (Intel Xeon).", "PBEsol single point, with a search for lower electronic states, in the DFT code (128 atoms): 25 s on one H200.", "RPBE stresses of the perfect crystal, for its lattice, in the DFT code (2 atoms): 5 s on 16 vCPUs (AMD EPYC).", "RPBE single point, with a search for lower electronic states, in the DFT code (129 atoms): 222 s on 16 vCPUs (Intel Xeon).", "RPBE single point, with a search for lower electronic states, in the DFT code (128 atoms): 24 s on one H200.", "r²SCAN relaxation, 13 runs (234 to 235 atoms): 197 to 872 s each on 16 vCPUs (AMD EPYC, AMD EPYC 9755, Intel Xeon).", "r²SCAN single point, with a search for lower electronic states, in the DFT code, 5 runs (234 to 235 atoms): 1,500 to 2,244 s each on 32 vCPUs (AMD EPYC, Intel Xeon).", "r²SCAN relaxation, 16 runs (234 to 235 atoms): 17 to 116 s each on one H100.", "PBEsol single point, with a search for lower electronic states, in the DFT code, 4 runs (234 to 235 atoms): 47 to 64 s each on one H100.", "PBEsol single point, with a search for lower electronic states, in the DFT code (234 atoms): 530 s on 32 vCPUs (Intel Xeon).", "RPBE single point, with a search for lower electronic states, in the DFT code, 4 runs (234 to 235 atoms): 50 to 73 s each on one H100.", "RPBE single point, with a search for lower electronic states, in the DFT code (234 atoms): 902 s on 32 vCPUs (AMD EPYC).", "r²SCAN relaxation, in which at least one calculation stopped for want of memory: 857 s on 16 vCPUs (AMD EPYC).", "r²SCAN relaxation (234 atoms): 1,301 s on 32 vCPUs (Intel Xeon)."]}